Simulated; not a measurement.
{"conductor": "NiSi (MnP type)", "space_group": "Pnma", "boundary": "(110) twin boundary", "disorientation_deg": 67, "guest": "Sn in place of Ni", "series": ["The resistance that guests add to the (110) twin boundary of NiSi (MnP type)", "The resistance that Sn adds to conductors' grain boundaries"], "method": "Landauer transmission at zero bias between two semi-infinite perfect crystals, from plane-wave PAW DFT in our DFT code, in r²SCAN, PBEsol and LAK (the meta-GGA of Lebeda, Aschebrock and Kümmel), all on one structure. The junction's potential comes from a slab of 138 atoms, with about 15 Å or more of each crystal, k-points that span 38 Å or more, a Gaussian smearing of 0.1 eV and no search for lower electronic states. Each crystal's potential comes from a bulk run of its own. The plane waves fade out smoothly around 480 eV in r²SCAN, 360 eV in PBEsol and 570 eV in LAK. The conductance per area, G, is averaged over the electrons' energies at 300 K, with the atoms at rest, and is summed over 871 inequivalent k-points in r²SCAN, which the program refined. With G₁ and G₂ the perfect crystals' ballistic conductances, the specific resistance is 1/G − (1/G₁ + 1/G₂)/2, a formula that takes the arriving electrons' directions to be randomised. 1 fΩ m² is 10⁻¹⁵ Ω m². Those sizes and methods are of the cell with 2.94 guests per nm². The clean boundary has the same cutoffs, in its own repeat.", "structure_found_by": "The clean boundary is flat, ordered and at 0 K. 999 trials on interatomic potentials, ranked by the learned potential PET-MAD, proposed its forms, at the crystal's own composition. r²SCAN relaxed the best in a periodic bicrystal, whose boundaries are about 13 Å apart, and this is the lowest that ended soundly, or the simplest that ties with it. It was then set between two perfect crystals at r²SCAN's lattice, which were held at the offset of that bicrystal's grains, and r²SCAN relaxed the 18 Å between them again, in a slab with about 7 Å or more of each. At 1.47 guests per nm², a learned potential proposed the guest's sites, r²SCAN relaxed 5 of them, and the lowest sound one was taken. Each denser cell starts from that site in a smaller repeat, with no new search, so it needn't be the lowest form at its coverage, and whether it would form wasn't calculated. Every cell was relaxed as a bicrystal with guests at one of its two boundaries, whose grains could part and slide, and then between perfect crystals as the clean one was. The guests are an ordered array, and not a random one. The dilute guest had no moment over 0.1 μB, so no cell has spin.", "tests": "On 15 ordered grain boundaries in 11 conductors, 25 Å of each crystal in the slab changed the resistance by at most 0.5%. Relaxing a region about 10 Å thicker around each of those boundaries changed its resistance by at most 2%. As a second code, SIESTA with TBtrans repeated 200 of our smaller ordered boundaries in PBEsol, on the same structures and by the same formula. Of those, 95 had a guest, and 183 were drawn at random. It gave no result on 2 more. Our DFT code's whole resistance differed from SIESTA's by a median 1.3%, and by at most 20%. In seven null tests, in which the guest was the host's own atom in a shaken supercell, the resistance came within 1.5% of the clean boundary's, and our margin for a real change is twice that. Without the refined run, what the guests add in the main method moved by a median 0.2% of the clean boundary's resistance, and by at most 3%, in 51 cells of 19 cases. A null test at copper's coherent twin was then 3.6% off, so without that run the margin is 7% at a boundary that reflects under a tenth.", "lab_check": "We found no usable measurement of what a known amount of an impurity adds to a boundary's resistance. On elemental metals' clean boundaries this method missed its lab check, as in earlier studies, since real polycrystals resisted up to several times as much.", "the_dilute_site": {"about": "In r²SCAN, PBEsol and RPBE, on r²SCAN's structures, scaled to each method's lattice, at a fixed length and at 0 K. A negative energy favours the boundary over the guest's lowest such site in the bulk. In 20 tests, twice the area moved such an energy by about 0.04 eV on average (3 to 6% of the mean size), and by 0.2 eV at most. The lab check above isn't of these energies.", "sort": "in place of Ni", "distance_from_the_boundary's_plane_A": 1.38, "segregation_energy_eV": {"r²SCAN": -0.8, "PBEsol": -0.77, "RPBE": -0.75}}, "by_coverage": [{"guests_per_nm2": 1.47, "guests'_spacing_along_their_rows_and_between_those_A": [8.3, 8.2], "doubts": ["Some of these results are doubtful; see the notes after them."], "results": {"r²SCAN": {"specific_resistance_fOhm_m2": 1.21, "conductance_per_fOhm_m2": 0.3495, "perfect_crystal's_ballistic_conductance_per_fOhm_m2": 0.605, "percent_of_channels_reflected": 42.3, "program's_estimate_of_the_k_sum's_error_in_the_conductance_percent": 0.6}, "PBEsol": {"specific_resistance_fOhm_m2": 1.17, "conductance_per_fOhm_m2": 0.3585, "perfect_crystal's_ballistic_conductance_per_fOhm_m2": 0.617, "percent_of_channels_reflected": 41.9, "program's_estimate_of_the_k_sum's_error_in_the_conductance_percent": 0.6}, "LAK": {"specific_resistance_fOhm_m2": 1.24, "conductance_per_fOhm_m2": 0.344, "perfect_crystal's_ballistic_conductance_per_fOhm_m2": 0.599, "percent_of_channels_reflected": 42.6, "program's_estimate_of_the_k_sum's_error_in_the_conductance_percent": 0.6}}, "clean_boundary's_specific_resistance_fOhm_m2": {"r²SCAN": 1.17, "PBEsol": 1.15, "LAK": 1.19}, "added_resistance_fOhm_m2": {"r²SCAN": 0.04, "PBEsol": 0.02, "LAK": 0.05}, "added_as_percent_of_the_clean": {"r²SCAN": 3, "PBEsol": 2, "LAK": 4}, "agreement": "The change is within our margin of 3% in some of the methods.", "in_r²SCAN": {"guest's_neighbours_within_1.25_times_its_shortest_bonds_A": {"Si": [2.57, 2.6, 2.62, 2.69, 2.74, 3.08], "Ni": [2.63, 2.68, 2.69, 2.72, 2.82]}, "widening_over_the_clean_boundary_A": 0.19, "grains'_slide_from_the_start_A": 0.2, "largest_change_in_a_distance_under_3.5_A_from_the_start_A": 0.12, "guest's_Bader_charge_e": 0.38}, "notes_on_the_results": {"doubts": ["In r²SCAN and PBEsol and LAK this cell or the clean one lacks the second, refined self-consistent run, so their difference is less sure."]}}, {"guests_per_nm2": 2.94, "guests'_spacing_along_their_rows_and_between_those_A": [5.6, 6.1], "doubts": ["Some of these results are doubtful; see the notes after them."], "results": {"r²SCAN": {"specific_resistance_fOhm_m2": 1.61, "conductance_per_fOhm_m2": 0.3061, "perfect_crystal's_ballistic_conductance_per_fOhm_m2": 0.605, "percent_of_channels_reflected": 49.4, "program's_estimate_of_the_k_sum's_error_in_the_conductance_percent": 0.6}, "PBEsol": {"specific_resistance_fOhm_m2": 1.59, "conductance_per_fOhm_m2": 0.3113, "perfect_crystal's_ballistic_conductance_per_fOhm_m2": 0.616, "percent_of_channels_reflected": 49.5, "program's_estimate_of_the_k_sum's_error_in_the_conductance_percent": 0.6}, "LAK": {"specific_resistance_fOhm_m2": 1.63, "conductance_per_fOhm_m2": 0.3029, "perfect_crystal's_ballistic_conductance_per_fOhm_m2": 0.599, "percent_of_channels_reflected": 49.5, "program's_estimate_of_the_k_sum's_error_in_the_conductance_percent": 0.6}}, "clean_boundary's_specific_resistance_fOhm_m2": {"r²SCAN": 1.17, "PBEsol": 1.15, "LAK": 1.19}, "added_resistance_fOhm_m2": {"r²SCAN": 0.44, "PBEsol": 0.44, "LAK": 0.45}, "added_as_percent_of_the_clean": {"r²SCAN": 38, "PBEsol": 39, "LAK": 38}, "agreement": "All 3 methods with a value have it raise the resistance, by 38% to 39%.", "in_r²SCAN": {"guest's_neighbours_within_1.25_times_its_shortest_bonds_A": {"Ni": [2.54, 2.59, 2.65, 2.66], "Si": [2.82, 2.86, 2.93, 3.01]}, "widening_over_the_clean_boundary_A": 0.72, "grains'_slide_from_the_start_A": 1.0, "largest_change_in_a_distance_under_3.5_A_from_the_start_A": 1.47, "guest's_Bader_charge_e": 0.47}, "notes_on_the_results": {"doubts": ["From its start at the searched site the grains slid by 1.0 Å, and neighbours' distances changed by up to 1.5 Å. So the boundary has changed its form, and the added resistance includes that.", "In r²SCAN and PBEsol and LAK this cell or the clean one lacks the second, refined self-consistent run, so their difference is less sure."]}}], "the_boundary": {"about": "In r²SCAN, for the clean boundary in the periodic bicrystal. A bond joins unlike atoms within 2.94 Å. An atom is disturbed if its neighbours lie, as a root mean square, over a tenth of the shortest bond from their places in either grain.", "lattice_constants_A": [5.111, 3.345, 5.569], "energy_J_m2": 0.647, "excess_volume_A3_per_A2": -0.05, "repeat's_area_A2": 34.0, "the_boundary's_plane_is": "a glide plane", "disturbed_atoms_per_nm2": 35.3, "net_bonds_missing_per_nm2": 0.0, "shortest_distances_A": {"bicrystal": {"Ni–Ni": 2.6, "Ni–Si": 2.25, "Si–Si": 2.5}, "bulk": {"Ni–Ni": 2.64, "Ni–Si": 2.26, "Si–Si": 2.65}}}, "structure_at_2.94_guests_per_nm2": {"guest's_place_among_the_atoms_between_counted_from_0": 23, "repeat_in_the_plane_A": [[5.5689, 0.0, 0.0], [0.0, 6.1081, 0.0]], "lower_crystal": {"fills_the_heights_below_A": 3.421, "vectors_A": [[5.5689, 0.0, 0.0], [0.0, 6.1081, 0.0], [0.0, -1.8314, 2.7987]], "atoms_A": [["Ni", 8.055, 5.093, 5.542], ["Ni", 5.27, 6.25, 8.298], ["Ni", 5.951, 8.388, 9.697], ["Ni", 8.735, 7.231, 6.941], ["Si", 4.683, 5.825, 6.021], ["Si", 7.467, 5.518, 7.819], ["Si", 9.323, 7.657, 9.218], ["Si", 6.538, 7.963, 7.42]]}, "atoms_between_A": [["Si", 3.757, 5.215, 3.617], ["Ni", 0.384, 5.94, 4.093], ["Ni", 3.167, 2.96, 4.151], ["Si", 0.976, 3.696, 4.616], ["Si", 1.884, 1.253, 5.01], ["Ni", 5.264, 2.0, 5.486], ["Ni", 2.486, 5.107, 5.529], ["Si", 4.684, 5.836, 6.012], ["Si", 3.732, 3.398, 6.464], ["Ni", 0.379, 4.135, 6.88], ["Ni", 3.179, 1.145, 6.904], ["Si", 0.984, 1.866, 7.398], ["Si", 1.907, 5.524, 7.8], ["Ni", 5.307, 0.128, 8.288], ["Ni", 2.469, 3.262, 8.43], ["Si", 4.684, 4.045, 8.841], ["Si", 3.813, 1.561, 9.128], ["Ni", 0.365, 2.301, 9.627], ["Ni", 3.131, 5.461, 9.682], ["Si", 0.965, 0.086, 10.311], ["Si", 1.607, 3.881, 10.755], ["Ni", 2.457, 1.739, 10.858], ["Si", 4.718, 1.925, 11.526], ["Sn", 4.102, 4.645, 11.937], ["Si", 2.735, 0.958, 12.861], ["Ni", 2.114, 3.278, 13.042], ["Ni", 4.971, 0.473, 13.325], ["Si", 0.015, 2.691, 13.68], ["Si", 1.051, 5.095, 13.982], ["Ni", 4.334, 4.382, 14.578], ["Ni", 1.489, 1.25, 14.68], ["Si", 3.697, 0.509, 15.169], ["Si", 2.773, 3.0, 15.398], ["Ni", 4.975, 2.236, 15.958], ["Ni", 2.194, 5.205, 16.046], ["Si", 0.014, 4.496, 16.471], ["Si", 0.902, 0.807, 16.91], ["Ni", 1.512, 3.059, 17.389], ["Ni", 4.292, 0.081, 17.405], ["Si", 3.697, 2.343, 17.86], ["Si", 2.773, 4.767, 18.297], ["Ni", 4.975, 4.04, 18.753], ["Ni", 2.193, 0.933, 18.815], ["Si", 0.005, 0.188, 19.3], ["Si", 0.921, 2.642, 19.676], ["Ni", 4.296, 1.902, 20.15], ["Ni", 1.514, 4.892, 20.215], ["Si", 3.714, 4.153, 20.684], ["Si", 2.79, 0.493, 21.085], ["Ni", 4.981, 5.869, 21.566], ["Ni", 2.194, 2.742, 21.598], ["Si", -0.005, 2.017, 22.077]], "upper_crystal": {"fills_the_heights_above_A": 22.281, "vectors_A": [[-5.5689, 0.0, 0.0], [0.0, -6.1081, 0.0], [0.0, 1.8314, 2.7987]], "atoms_A": [["Ni", -3.375, 0.912, 18.804], ["Ni", -0.591, -0.245, 21.56], ["Ni", -1.272, -2.383, 22.959], ["Ni", -4.056, -1.226, 20.204], ["Si", -0.003, 0.18, 19.283], ["Si", -2.788, 0.487, 21.081], ["Si", -4.644, -1.651, 22.48], ["Si", -1.859, -1.958, 20.683]]}}, "run_times": ["r²SCAN relaxation between two leads, in our DFT code (92 atoms): 12 s on one H200.", "r²SCAN relaxation of a bicrystal and its third vector, in our DFT code (144 atoms): 122 s on 32 vCPUs (AMD EPYC).", "r²SCAN relaxation of a bicrystal and its third vector, in our DFT code (144 atoms): 18 s on one H200.", "r²SCAN relaxation between two leads, in our DFT code, 2 runs (92 to 184 atoms): 242 to 422 s each on 32 vCPUs (AMD EPYC 9755, Intel Xeon).", "r²SCAN transmission in our DFT code, 2 runs (138 to 276 atoms): 130 to 326 s each on one H100.", "PBEsol transmission in our DFT code, 2 runs (138 to 276 atoms): 128 to 359 s each on one H100.", "LAK transmission in our DFT code, 2 runs (138 to 276 atoms): 225 to 438 s each on one H100.", "r²SCAN transmission in our DFT code (138 atoms): 1,313 s on 32 vCPUs (AMD EPYC).", "PBEsol transmission in our DFT code (138 atoms): 1,944 s on 32 vCPUs (Intel Xeon).", "LAK transmission in our DFT code (138 atoms): 4,557 s on 32 vCPUs (Intel Xeon).", "r²SCAN relaxation of a bicrystal and its third vector, in our DFT code, 2 runs (72 atoms): 42 to 182 s each on 16 vCPUs (AMD EPYC)."]}